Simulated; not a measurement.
{"formula": "PtSb", "space_group": "P2_1/m", "property": "electric field gradients and quadrupole couplings", "method": {"name": "r²SCAN", "program": "dft", "known_error": "These runs use's own PAW data, which differ from the ground state's."}, "notes": ["The gradients are for atoms at rest. Vzz is the tensor's principal value of largest size. A coupling is the size of eQVzz/h, for the isotope's tabulated quadrupole moment Q (Stone, IAEA, INDC(NDS)-0833, 2021).", "Spin–orbit coupling is left out, which can move the gradients at and beside Pt and Sb. In our tests it moved some heavy elements' by next to nothing, and Bi's in Bi₂Se₃ by over half.", "We haven't compared a gradient at Pt with measurement, so the known error doesn't cover it."], "caution": "Some of these results are doubtful; see the notes after them.", "structure": {"cell": {"a": 4.088, "b": 3.759, "c": 5.367, "beta": 103.93}, "sites": [["Pt", "2e", 0.1854, 0.25, 0.1872], ["Sb", "2e", 0.3189, 0.25, 0.7123]], "relaxed_in": "r²SCAN", "starting_structure": "a calculated one from the Alexandria database"}, "values": {"sites": {"Pt": {"Vzz_1e21_V_per_m2": -7.94, "asymmetry": 0.02, "Vzz_axis": "towards a neighbouring Sb"}, "Sb": {"Vzz_1e21_V_per_m2": -6.6, "asymmetry": 0.52, "isotope": "121Sb", "quadrupole_coupling_size_MHz": 86.7, "highest_NQR_line_MHz": 24.8}}}, "ground_state": {"method": "r²SCAN", "program": "dft", "energy_above_hull_meV_per_atom": 82, "magnetic_order": "none"}, "notes_on_the_results": {"notes": ["By Löwdin's projections in the DFT code, Pt's d orbitals hold 9.05 electrons, and dxy + dx²−y² − (dxz + dyz)/2 − dz² is +0.02, with z along the axis of Vzz. These counts move charge from anions to cations, so they compare only between sites with like neighbours, and to about 0.03 electron. A positive imbalance makes Vzz more positive, but uneven p orbitals, which aren't counted, often outweigh it.", "The gradient at Pt is what is left of large parts that cancel.", "At Sb, a coarser mesh of k-points may change the gradient by up to a quarter, or by 0.04 × 10²¹ V/m² where it is small.", "The remaining notes are on the crystal's structure and ground state.", "Another structure of this formula, a measured one (COD 1538731) in space group P6_3/mmc, lies 70 meV per atom below the crystal."]}, "run_times": {"this_property": ["r²SCAN single point with electric field gradients (4 atoms, 12,474 k-points): 73 s on 16 vCPUs (Intel Xeon).", "r²SCAN single point with electric field gradients on a coarser k-mesh as a check (4 atoms, 4,800 k-points): 48 s on 4 vCPUs (Intel Xeon).", "r²SCAN single point (4 atoms, 2,574 k-points): 20 s on 16 vCPUs (Intel Xeon).", "Together these used 28 vCPU-minutes."]}}